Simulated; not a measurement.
{"formula": "Sn", "space_group": "P6/mmm", "property": "optical response and colour of a metal", "method": {"name": "r²SCAN", "program": "dft", "known_error": "In our tests on 21 metals, its reflectance near 633 nm missed the measured one by 4 percentage points in the median, but by 19 to 28 in copper, TiN and AuAl₂, and in an earlier test by 38 in VN."}, "notes": ["The spectrum is that of independent particles, without local fields or spin–orbit coupling. The free electrons' damping isn't calculated, but taken as 0.1 eV. The transitions between bands are smeared by 0.1 eV, and their lifetimes, which would smooth peaks and dips, are left out.", "A reflectance is a flat surface's at normal incidence, and the colour is that of its mirror reflection in daylight. They and ε are means over polarisations. The film is free-standing and has that mean ε, and the sunlight is AM1.5G. The sphere is far smaller than the wavelength, and a value for a range is a mean over photon energy. The dip is the lowest clear local minimum from 390 to 750 nm, and its place is only rough.", "The lowest plasmon is taken as the first energy at which ε₁ rises through zero with an ε₂ under 2, or under 5 if that zero is sharp. The strongest peak of energy loss can lie far higher. Over 8 eV ε₁ often grazes zero, so the plasmon can be many eV wide, and another zero could have counted. Its energy hasn't been tested against measurement.", "The remaining notes are on the crystal's structure and ground state.", "r²SCAN puts grey tin, the reference for Sn, about 0.1 eV per atom too far below white tin, the metal (against the real difference in Mehl et al., arXiv:2010.07168). So a metal's formation energy can be about 0.1 eV too high for each Sn atom, as our fit to measured intermetallics also finds, with a wide scatter. That changes its energy above the hull only where elemental Sn is a competing phase."], "caution": "The crystal's structure or ground state is in some doubt; see the notes after the results.", "structure": {"cell": {"a": 3.241, "c": 3.025}, "sites": [["Sn", "1a", 0, 0, 0]], "relaxed_in": "r²SCAN", "starting_structure": "a calculated one from the Alexandria database"}, "values": {"unscreened_plasma_energy_of_free_electrons_eV": 10.33, "least_unscreened_plasma_energy_over_polarisations_eV": 10.07, "polarisation_of_plasmon_and_onset": "none, as they are those of the mean ε", "lowest_plasmon_eV": 13.6, "interband_onset_eV": null, "reflectance_percent": {"450 nm": 88, "550 nm": 87, "633 nm": 81, "650 nm": 79}, "permittivity_at_633_nm": {"ε1": -35, "ε2": 38}, "dip_in_reflectance": {"wavelength_nm": 660, "reflectance_percent": 78}, "interband_ε2": {"0.5 eV": 9.2, "0.75 eV": 5.3, "1 eV": 5.9, "1.25 eV": 24, "1.5 eV": 66, "2 eV": 36, "3 eV": 5.6, "5 eV": 5.1}, "plasmonic_quality_−ε1/ε2_at_633_nm": 0.9, "colour_CIELAB": {"L*": 94, "a*": -2, "b*": -2, "C*": 2}, "sunlight_absorbed_by_an_opaque_piece_percent": 15, "daylight_through_a_10_nm_film_percent": 10, "width_of_hyperbolic_range_eV": 0.0, "absorption_of_a_small_sphere_in_water_um2_per_um3": {"400 to 700 nm": 4.1, "700 to 1350 nm": 2.0}, "mean_interband_ε2_from_800_to_2500_nm": 22}, "ground_state": {"method": "r²SCAN", "program": "dft", "energy_above_hull_meV_per_atom": 136, "magnetic_order": "none"}, "notes_on_the_results": {"notes": ["The free electrons' plasma energy is 10.33 eV (10.5 across c and 10.1 along c). With the transitions between bands, the lowest plasmon lies at 13.60 eV, where the mean ε₁ rises through zero and ε₂, with the free electrons' part, is 0.17.", "Up to 8 eV, the mean ε₂ of the transitions between bands has local peaks of 69 at 1.5 eV and 6.3 at 5.2 eV. It is already over 1 at 0.3 eV, the lowest energy that is looked at, so no onset is given. A clear window, in which it stays under 1 just above the plasmon, is looked for only where the plasmon lies under 5 eV.", "At 633 nm, by axis, ε is −28 + 47i across c and −47 + 22i along c. Depending on the polarisation, it reflects 77% across c and 89% along c, a contrast of 12 points.", "Between 0.5 and 5 eV, a small sphere of it in water absorbs with its most prominent peak at 4.47 eV, where its cross-section for each volume is 209 μm² per μm³ and ε is −3.5 + 1.1i for the polarisation that absorbs most. The sphere's plasmon needs ε₁ near −3.5 and a small ε₂.", "From 1.23 eV to 1.39 eV, ε₁ is negative for one polarisation and positive for another. But to count as hyperbolic it has to be larger in size than ε₂ in both, and no such range is 0.05 eV wide. Within that stretch it comes nearest at 1.28 eV, where ε is −15 + 33i across c and 15 + 44i along c.", "The remaining notes are on the crystal's structure and ground state.", "The crystal's relaxation began in space group Pmmn with 2 atoms in the primitive cell, and ended within 0.03 Å of the higher symmetry of space group P6/mmm.", "Another structure of this formula, a measured one (COD 9008568) in space group Fd-3m, lies 135 meV per atom below the crystal."]}, "run_times": {"this_property": ["r²SCAN single point with independent-particle optics (1 atom, 2,366 k-points, 17 bands, k·p interpolation between the k-points): 17 s on 4 vCPUs (AMD EPYC)."]}}